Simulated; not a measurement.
{"material": "amorphous Si₅₉Al₂₀Li₁₂Y₉ oxide", "family": "silicate glasses and oxynitrides", "design": {"base": "Si", "second": "Al", "second_percent": 20, "third": "Y", "third_percent": 9, "fourth": "Li", "fourth_percent": 12, "nitrogen": 0}, "nominal_atomic_percent": {"Al": 7.48, "Li": 4.49, "O": 62.62, "Si": 22.06, "Y": 3.36}, "method": "One cell of this glass, which learned potentials quenched from the melt and DFT then relaxed. One cell's values scatter about the glass's. Springs kept the hot anions from pairing. So fast a quench leaves more disorder than a real glass has, and the composition may really crystallise or unmix. VASP then calculated the cells in r²SCAN+rVV10 at one k-point, without spin. A cell counts as relaxed if no force is over 0.15 eV/Å. A learned potential proposes how the ions follow a strain or a field, and directions in which it slides are pinned. That can leave one cell's modulus a fifth too high. The moduli are Voigt's averages, an upper bound. Neighbours are counted within 1.32 times the cation's usual distance to its three nearest anions, and their means are over the cations. The mean bond length averages each kind of bond's median. The formation energy is from the elements' crystals and molecules, whose runs had their own cutoff and k-meshes, with no correction. The electrons' responses are plain r²SCAN's. The spectrum is of independent electrons on a finer mesh, with the empty bands raised by HSE06's shift. Tauc's line is fitted where α is 30,000 to 200,000 per cm, and no gap is given where it ends well below the cells' lowest transitions. The index is at 633 nm, from ε∞ in a finite field, with that spectrum's dispersion.", "check_against_measurements": {"summary": "Against measurements on dense films and bulk glasses of oxides and oxynitrides, this method's mean error, and its root-mean-square error in a change, were: density 1% low and 5% (45 cases); Young's modulus 18% low and 21% (29 cases); index 1% high and 3% (34 cases); dielectric constant κ 3% low and 37% (76 cases); Tauc gap 13% low and 23% (31 cases, and 1 with no value). Over amorphous materials of all sorts, they were 1% high and 2% for 50 bond lengths, and 1% high and 13% for 53 coordination numbers. No formation energy or thermal conductivity was compared.", "properties": {"density": {"bar": "met", "least_change_taken_as_resolved": "12%"}, "Young's modulus": {"bar": "missed, with an error in a change of 21% (23% among films), against a bar of 11% and 64% for predicting no change", "least_change_taken_as_resolved": "26%"}, "refractive index": {"bar": "missed, with an error in a change of 4.1% among films, against a bar of 3.5% and 19% for predicting no change", "least_change_taken_as_resolved": "7%"}, "dielectric constant κ": {"bar": "missed, with an error in a change of 37% (45% among films), against a bar of 15% and 90% for predicting no change", "least_change_taken_as_resolved": "57%"}, "Tauc gap": {"bar": "missed, with an error in a change of 23%, against a bar of 9% and 39% for predicting no change", "least_change_taken_as_resolved": "26%"}, "mean bond length": {"bar": "missed, with an error in a change of 2.7% among films, against a bar of 2% and 22% for predicting no change", "least_change_taken_as_resolved": "4%"}, "mean coordination number": {"bar": "missed, with an error in a change of 13% (15% among films), against a bar of 10% and 69% for predicting no change", "least_change_taken_as_resolved": "17%"}}}, "atoms_in_the_cell": {"Al": 8, "Li": 5, "O": 63, "Si": 22, "Y": 3}, "density_g_per_cm3": 2.571, "youngs_modulus_gpa": 73.737, "mean_coordination": 4.184, "mean_bond_length_angstrom": 1.796, "formation_energy_ev_per_atom": -3.046, "bulk_modulus_gpa": 42.978, "shear_modulus_gpa": 30.368, "failures": [], "structure_from_the_learned_potential": {"cubic_cell_side_angstrom": 11.16, "positions_angstrom": {"Al": [[6.076, 10.05, 8.148], [6.201, 5.679, 4.488], [6.047, 0.176, 4.951], [1.904, 7.323, 3.934], [2.918, 2.891, 7.573], [0.312, 0.714, 7.891], [8.757, 5.653, 0.719], [9.927, 0.824, 10.723]], "Li": [[9.25, 3.221, 1.386], [6.928, 7.34, 10.254], [0.747, 4.559, 5.785], [4.476, 7.057, 2.365], [10.367, 7.892, 2.108]], "O": [[6.298, 7.08, 3.44], [1.589, 1.792, 7.52], [4.095, 9.23, 2.05], [9.268, 2.446, 3.279], [5.796, 2.541, 10.1], [8.938, 1.839, 9.696], [6.03, 1.973, 5.25], [3.153, 1.741, 2.573], [2.682, 4.196, 6.475], [2.948, 7.683, 11.074], [6.843, 9.139, 9.719], [0.121, 7.896, 6.466], [10.27, 4.775, 0.768], [7.788, 11.011, 8.539], [7.375, 2.195, 7.421], [7.326, 5.187, 5.771], [5.116, 11.07, 9.336], [5.839, 0.077, 6.771], [4.601, 2.404, 7.506], [3.167, 8.426, 4.397], [0.185, 7.792, 3.839], [0.403, 7.741, 0.803], [1.458, 7.943, 8.719], [8.573, 6.859, 1.955], [8.937, 5.938, 7.739], [2.463, 6.781, 2.347], [2.624, 1.43, 10.074], [10.067, 8.036, 8.779], [8.557, 6.413, 10.306], [9.265, 10.352, 10.726], [2.392, 10.013, 10.182], [9.73, 4.27, 5.786], [2.261, 10.607, 3.417], [7.907, 9.143, 2.94], [1.971, 6.08, 5.144], [9.568, 9.379, 5.026], [6.895, 0.18, 11.081], [3.852, 6.566, 7.13], [10.882, 5.527, 9.475], [9.779, 10.95, 2.969], [6.8, 4.372, 3.424], [4.565, 5.411, 4.914], [5.579, 6.378, 9.127], [4.566, 0.78, 0.563], [0.834, 3.305, 10.57], [6.417, 8.061, 0.984], [4.802, 10.569, 4.158], [7.721, 0.056, 4.575], [0.597, 1.5, 3.147], [1.664, 5.511, 0.174], [10.117, 1.581, 1.072], [3.445, 3.255, 0.478], [0.283, 0.54, 9.824], [9.265, 6.829, 5.222], [5.603, 2.723, 1.925], [9.862, 1.208, 7.337], [3.077, 3.819, 9.177], [5.838, 8.495, 7.329], [4.047, 8.486, 9.024], [5.346, 5.224, 1.133], [1.521, 0.299, 1.022], [7.706, 4.24, 0.975], [0.378, 10.151, 7.724]], "Si": [[4.896, 7.396, 8.049], [1.768, 6.986, 0.909], [3.316, 5.582, 5.909], [5.865, 1.752, 6.866], [3.624, 9.684, 3.529], [8.546, 1.345, 8.225], [7.27, 7.77, 2.337], [7.815, 10.365, 10.119], [1.879, 0.726, 2.562], [9.623, 6.498, 9.086], [0.182, 8.595, 7.919], [8.869, 5.577, 6.171], [5.608, 1.01, 10.428], [4.201, 2.131, 1.437], [0.285, 4.837, 10.834], [1.691, 0.23, 10.592], [2.575, 8.475, 9.698], [6.345, 4.195, 1.87], [8.717, 10.159, 3.895], [2.404, 2.996, 10.385], [10.214, 1.312, 2.661], [10.392, 7.988, 5.123]], "Y": [[4.949, 9.417, 0.175], [8.073, 3.043, 4.909], [5.011, 4.561, 10.208]]}}, "structure_relaxed_by_dft": {"cubic_cell_side_angstrom": 11.144, "positions_angstrom": {"Al": [[6.073, 10.031, 8.134], [6.188, 5.675, 4.49], [6.032, 0.183, 4.946], [1.892, 7.315, 3.926], [2.921, 2.896, 7.57], [0.328, 0.714, 7.879], [8.741, 5.655, 0.723], [9.927, 0.823, 10.7]], "Li": [[9.211, 3.212, 1.369], [6.916, 7.337, 10.235], [0.748, 4.523, 5.749], [4.482, 6.944, 2.321], [10.358, 7.919, 2.08]], "O": [[6.295, 7.067, 3.437], [1.604, 1.791, 7.521], [4.061, 9.219, 2.043], [9.24, 2.446, 3.266], [5.795, 2.55, 10.097], [8.934, 1.839, 9.676], [5.999, 1.98, 5.24], [3.156, 1.728, 2.591], [2.685, 4.192, 6.469], [2.966, 7.646, 11.043], [6.832, 9.131, 9.699], [0.12, 7.884, 6.451], [10.246, 4.764, 0.766], [7.786, 10.997, 8.517], [7.376, 2.188, 7.39], [7.298, 5.186, 5.781], [5.116, 11.062, 9.316], [5.835, 0.079, 6.763], [4.602, 2.414, 7.513], [3.153, 8.407, 4.412], [0.18, 7.8, 3.822], [0.418, 7.758, 0.762], [1.464, 7.926, 8.701], [8.572, 6.866, 1.955], [8.919, 5.923, 7.734], [2.449, 6.776, 2.342], [2.642, 1.418, 10.071], [10.054, 8.024, 8.768], [8.546, 6.405, 10.294], [9.264, 10.337, 10.711], [2.41, 9.987, 10.19], [9.699, 4.243, 5.781], [2.245, 10.585, 3.441], [7.876, 9.149, 2.94], [1.948, 6.066, 5.129], [9.53, 9.361, 5.029], [6.899, 0.19, 11.066], [3.839, 6.567, 7.108], [10.872, 5.51, 9.454], [9.768, 10.934, 2.965], [6.788, 4.37, 3.43], [4.545, 5.415, 4.889], [5.571, 6.367, 9.104], [4.569, 0.778, 0.57], [0.829, 3.286, 10.55], [6.405, 8.047, 0.977], [4.802, 10.543, 4.151], [7.711, 0.087, 4.571], [0.592, 1.504, 3.159], [1.657, 5.494, 0.184], [10.108, 1.58, 1.066], [3.433, 3.246, 0.492], [0.298, 0.536, 9.808], [9.255, 6.803, 5.21], [5.598, 2.721, 1.93], [9.865, 1.202, 7.316], [3.077, 3.817, 9.17], [5.847, 8.48, 7.302], [4.051, 8.479, 8.997], [5.303, 5.231, 1.163], [1.523, 0.293, 1.038], [7.671, 4.257, 0.968], [0.381, 10.137, 7.717]], "Si": [[4.894, 7.388, 8.022], [1.77, 6.978, 0.895], [3.301, 5.579, 5.893], [5.853, 1.754, 6.86], [3.612, 9.661, 3.534], [8.548, 1.343, 8.202], [7.259, 7.769, 2.333], [7.813, 10.351, 10.102], [1.875, 0.721, 2.581], [9.611, 6.485, 9.074], [0.186, 8.581, 7.906], [8.847, 5.561, 6.167], [5.607, 1.014, 10.414], [4.195, 2.124, 1.446], [0.282, 4.816, 10.818], [1.7, 0.222, 10.59], [2.582, 8.457, 9.677], [6.322, 4.199, 1.881], [8.698, 10.157, 3.894], [2.402, 2.983, 10.374], [10.198, 1.315, 2.656], [10.368, 7.975, 5.112]], "Y": [[4.928, 9.409, 0.181], [8.049, 3.025, 4.9], [5.007, 4.567, 10.199]]}}, "run_times": ["melt and quench on the learned potential PET-MAD-S 1.6 (with VASP's single points, to correct its pressure), 6 runs (97 to 102 atoms): 5,626 to 6,113 s each on 4 vCPUs (AMD EPYC).", "r²SCAN+rVV10 relaxation in VASP, 6 runs (97 to 102 atoms): 251 to 597 s each on 16 vCPUs (AMD EPYC, Intel Xeon).", "r²SCAN response to a field in VASP, 4 runs (97 to 102 atoms): 879 to 1,656 s each on 16 vCPUs (AMD EPYC, Intel Xeon).", "r²SCAN+rVV10 force constants in VASP, 4 runs (97 to 102 atoms): 413 to 1,032 s each on 16 vCPUs (AMD EPYC, Intel Xeon).", "r²SCAN+rVV10 elastic constants in VASP, 6 runs (97 to 102 atoms): 747 to 1,016 s each on 16 vCPUs (AMD EPYC).", "HSE06 levels in VASP, 4 runs (97 to 102 atoms): 152 to 181 s each on 16 vCPUs (AMD EPYC, Intel Xeon).", "r²SCAN optical spectrum in VASP, 4 runs (97 to 102 atoms): 478 to 643 s each on 16 vCPUs (AMD EPYC).", "r²SCAN response to a field in VASP (again, by damped steps, as the Born charges had missed their sum rule), 2 runs (97 to 102 atoms): 1,238 to 1,553 s each on 16 vCPUs (Intel Xeon)."]}